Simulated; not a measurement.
{"formula": "Ba2LaCu4O8", "space_group": "Cmmm", "property": "altermagnetism and spin splitting", "method": {"name": "r²SCAN", "program": "dft", "known_error": "Its classing of a given order agreed with a second analysis for all 137 antiferromagnets in our tests, so it is as sure as the calculated order and structure."}, "notes": ["These values belong to the calculated collinear order, which may well not be the real one, and another order would have others.", "In the calculated order, spins are parallel out to 3.61 Å, and opposed in all of the Cu2–Cu2 pairs at 3.89 Å and in all at 3.93 Å. An element's sites are numbered as they come in the structure. The real crystal's pattern can be another.", "The remaining notes are on the crystal's structure and ground state.", "Without a U, r²SCAN can turn an insulating oxide or halide with moments into a metal.", "r²SCAN can give a metal moments that are too large, or that the real one lacks, and can choose the wrong order."], "structure": {"cell": {"a": 3.891, "b": 27.331, "c": 3.931}, "sites": [["Ba", "4i", 0, 0.1371, 0], ["La", "2a", 0, 0, 0], ["Cu", "4j", 0, 0.2866, 0.5], ["Cu", "4j", 0, 0.4339, 0.5], ["O", "4i", 0, 0.4416, 0], ["O", "4j", 0, 0.0574, 0.5], ["O", "4j", 0, 0.2183, 0.5], ["O", "4j", 0, 0.3529, 0.5]], "relaxed_in": "r²SCAN", "starting_structure": "a calculated one, made by putting other elements into a structure from the Materials Project or the Crystallography Open Database and relaxing it with the learned potential PET-OMat"}, "values": {"is_altermagnet": false, "largest_spin_moment_within_a_sphere_μB": 0.49}, "ground_state": {"method": "r²SCAN", "program": "dft", "energy_above_hull_meV_per_atom": 0, "magnetic_order": "antiferromagnetic"}, "notes_on_the_results": {"notes": ["It isn't an altermagnet, since a translation takes one spin's atoms to the other's, which makes the two spins' bands the same at every k-point. None of the orders that were searched is one."]}}